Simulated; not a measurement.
{"property": "energy of a planar fault", "host": "ZnTe", "host_structure": "zinc-blende", "fault": "antiphase boundary on (1 1 0)", "condition": "+2% of biaxial strain", "series": ["The antiphase boundary on (1 1 0) in zinc-blende ZnTe, by biaxial strain"], "definition": "The energy is the excess over the perfect crystal, for each unit of the fault's area. The two elements change places across the boundary, so that as built like atoms bond, as many of each. As it relaxed, its two sides moved 0.5 Å sideways from the ideal structure's. The strain lies in the fault's plane, and the crystal is free along the normal.", "method": "r²SCAN, with plane waves and PAW, in a periodic cell of 56 atoms with no vacuum, and two boundaries in its 60 Å. Its structure was searched for in the unstrained neutral crystal. The learned potential PET-MAD relaxed 4 shaken starts, and 4 in cells doubled in the plane. r²SCAN relaxed the ideal structure, the potential's lowest and a shake of the best, with the atoms and the cell's third vector free. No atom was added or removed. The best was then shaken and relaxed again with the biaxial strain, so a quite different form that this favours would be missed. The plane waves faded out smoothly about a cutoff of 360 eV, with Gaussian smearing of 0.01 eV, and energies are taken to zero width. It was relaxed on 6×5×1 k-points, and its energy is on 11×8×1. The DFT code's search for lower electronic states ran on each final structure, and included magnetic ones. HSE06, PBEsol and LDA repeated it as single points on r²SCAN's structures, at 300, 300 and 300 eV. The structures were scaled by 0.992 for PBEsol and 0.981 for LDA, which brings the pure host to that functional's own volume. HSE06 took the coarser mesh, and its energies add r²SCAN's change from that to the finer one. TASK gave band edges alone. There is no spin–orbit coupling, and no vibration or temperature. Neighbours are listed out to 3.23 Å, or to 1.22 times the nearest one's distance if that is more.", "known_errors": "Boundaries of this sort haven't been checked against measurements. Cells half as long again moved 14 faults' energies by 1.2 mJ/m² (0.5%) on average, and at most by 9 (2.5%). A search with about three times the starts changed none of 19 boundaries drawn at random. The effect of strain or of carriers hasn't been checked against measurements.", "fault_energy_mJ_per_m2": {"r2SCAN": 1127, "HSE06": 1176, "PBEsol": 1029, "LDA": 1067}, "agreement": "The methods agree on the sign. They span 147, or 13% of their mean size.", "band_edges": {"about": "These are one-electron levels of the repeated cell, with no exciton. Each shift is from the perfect crystal's edge, aligned by the atoms' potentials midway between faults, and a narrowing over the gap means that the bands overlap. r²SCAN looked for the edges at the crystal's valleys and along lines of the plane's zone, and the other functionals took its best k-points, which are in the cell's first two reciprocal vectors. A share is a level's within 4 Å of a fault's middle, where 29% of the atoms lie. A level that the fault binds weakly or repels depends on the faults' spacing. A shift away from the gap comes from the repetition, and a lone fault has none. Against 12 measured falls of an exciton's energy at stacking faults, HSE06's narrowing had a median error of 23% (0.03 eV). It was within 15% for six of seven faults in 4H-SiC and 78% too large for the (4,1) fault, and 31 to 52% too small in GaN, ZnO and GaAs. Other boundaries' levels weren't checked. Cells half as long again moved five narrowings by 0.02 eV (14%) on average, and more than doubled 3C-SiC's, which is polar.", "HSE06": {"perfect_gap_eV": 1.954, "narrowing_eV": 0.842, "last_filled_level": {"shift_eV": 0.551, "share_near_a_fault": 0.67, "k_in_the_plane": [0.075, 0.0]}, "first_empty_level": {"shift_eV": -0.291, "share_near_a_fault": 0.59, "k_in_the_plane": [0.0, 0.0]}}, "r2SCAN": {"perfect_gap_eV": 1.523, "narrowing_eV": 0.784, "last_filled_level": {"shift_eV": 0.49, "share_near_a_fault": 0.65, "k_in_the_plane": [0.075, 0.0]}, "first_empty_level": {"shift_eV": -0.294, "share_near_a_fault": 0.6, "k_in_the_plane": [0.0, 0.0]}}, "TASK": {"perfect_gap_eV": 2.381, "narrowing_eV": 1.275, "last_filled_level": {"shift_eV": 0.62, "share_near_a_fault": 0.69, "k_in_the_plane": [0.0, 0.0]}, "first_empty_level": {"shift_eV": -0.655, "share_near_a_fault": 0.79, "k_in_the_plane": [0.0, 0.0]}}, "agreement_on_the_narrowing": "The methods agree on the sign. They span 0.491, or 51% of their mean size."}, "at_the_fault_r2SCAN": {"energy_for_each_cell_of_the_plane_meV": 1934.2, "area_of_that_cell_ang2": 27.5, "on_the_coarser_mesh_mJ_per_m2": 1126, "expansion_along_the_normal_ang": 0.138, "nearest_inequivalent_atoms": [{"element": "Zn", "height_ang": -5.43, "neighbours_ang": "1 Te at 2.639, 1 Te at 2.655, 2 Te at 2.684", "bader_charge_e": 0.61}, {"element": "Te", "height_ang": -5.38, "neighbours_ang": "1 Zn at 2.670, 1 Zn at 2.678, 2 Zn at 2.684", "bader_charge_e": -0.61}, {"element": "Te", "height_ang": -3.3, "neighbours_ang": "1 Zn at 2.639, 2 Zn at 2.665, 1 Zn at 2.704", "bader_charge_e": -0.61}, {"element": "Zn", "height_ang": -3.27, "neighbours_ang": "2 Te at 2.665, 1 Te at 2.678, 1 Te at 2.711", "bader_charge_e": 0.6}, {"element": "Te", "height_ang": -1.22, "neighbours_ang": "1 Zn at 2.711, 2 Zn at 2.797, 1 Te at 2.810", "bader_charge_e": -0.32}, {"element": "Zn", "height_ang": -0.92, "neighbours_ang": "1 Zn at 2.347, 1 Te at 2.704, 2 Te at 2.797", "bader_charge_e": 0.34}]}, "perfect_crystal_r2SCAN": {"space_group": "F-43m (216)", "unstrained_cell_to_which_the_indices_refer": {"a_ang": 6.114, "b_ang": 6.114, "c_ang": 6.114, "alpha": 90.0, "beta": 90.0, "gamma": 90.0}, "bulk_modulus_at_fixed_shape_and_sites_GPa": 50, "unstrained_gap_eV": 1.8, "stress_xx_yy_zz_GPa_tension_positive": [2.1, 1.6, 0.0], "atoms": [{"element": "Zn", "neighbours_ang": "2 Te at 2.661, 2 Te at 2.684", "bader_charge_e": 0.62}, {"element": "Te", "neighbours_ang": "2 Zn at 2.661, 2 Zn at 2.684", "bader_charge_e": -0.62}]}, "structure_r2SCAN": {"space_group": "Pnnm (58)", "cell_ang": [[4.41, 0.0, 0.0], [0.0, 6.237, 0.0], [0.0, 0.0, 60.051]], "atoms_ang": ["Zn 2.202 3.359 0.928", "Te -0.003 4.889 0.940", "Zn -0.003 0.241 3.077", "Te 2.202 1.771 3.062", "Zn 2.202 3.360 5.192", "Te -0.003 4.891 5.215", "Zn -0.003 0.244 7.354", "Te 2.202 1.772 7.322", "Zn 2.202 3.364 9.447", "Te -0.003 4.894 9.501", "Zn -0.003 0.309 11.609", "Te 2.202 1.806 11.578", "Zn 2.202 3.077 13.964", "Te -0.003 4.770 13.657", "Te -0.003 -0.082 16.102", "Zn 2.202 1.610 15.796", "Te 2.202 2.882 18.182", "Zn -0.003 4.378 18.151", "Te -0.003 -0.206 20.258", "Zn 2.202 1.324 20.312", "Te 2.202 2.915 22.437", "Zn -0.003 4.443 22.405", "Te -0.003 -0.203 24.545", "Zn 2.202 1.327 24.567", "Te 2.202 2.917 26.697", "Zn -0.003 4.447 26.683", "Te -0.003 -0.202 28.820", "Zn 2.202 1.328 28.831", "Te 2.202 2.916 30.965", "Zn -0.003 4.446 30.954", "Te -0.003 -0.202 33.088", "Zn 2.202 1.328 33.102", "Te 2.202 2.915 35.240", "Zn -0.003 4.446 35.218", "Te -0.003 -0.203 37.348", "Zn 2.202 1.325 37.380", "Te 2.202 2.912 39.527", "Zn -0.003 4.442 39.473", "Te -0.003 -0.236 41.603", "Zn 2.202 1.260 41.634", "Te 2.202 3.036 43.683", "Zn -0.003 4.729 43.989", "Zn -0.003 -0.041 45.822", "Te 2.202 1.652 46.128", "Zn 2.202 3.427 48.176", "Te -0.003 4.924 48.208", "Zn -0.003 0.245 50.338", "Te 2.202 1.776 50.284", "Zn 2.202 3.363 52.431", "Te -0.003 4.890 52.463", "Zn -0.003 0.242 54.593", "Te 2.202 1.772 54.570", "Zn 2.202 3.359 56.708", "Te -0.003 4.889 56.723", "Zn -0.003 0.241 58.857", "Te 2.202 1.771 58.845"]}, "notes_on_the_results": {"doubts": ["This boundary is only metastable. In the neutral, unstrained crystal its r²SCAN energy exceeds that of two free faces on its plane."]}, "run_times": ["r²SCAN relaxation of the perfect crystal, in the DFT code (2 atoms): 9 s on 8 vCPUs (AMD EPYC).", "a search of a boundary's structures on the learned potential PET-MAD (56 atoms): 42 s on 16 vCPUs (AMD EPYC).", "r²SCAN relaxation of a fault, with single points of it and of the perfect crystal, in the DFT code (56 atoms): 2,103 s on 16 vCPUs (Intel Xeon).", "r²SCAN relaxation of a fault under its strain or carriers, with single points of it and of the perfect crystal, in the DFT code (56 atoms): 936 s on 16 vCPUs (Intel Xeon).", "HSE06 single points on r²SCAN's structures, in the DFT code (56 atoms): 1,064 s on 16 vCPUs (Intel Xeon).", "PBEsol search for the perfect crystal's volume, in the DFT code (2 atoms): 5 s on 8 vCPUs (AMD EPYC).", "PBEsol single points on r²SCAN's structures, in the DFT code (56 atoms): 356 s on 16 vCPUs (Intel Xeon).", "LDA search for the perfect crystal's volume, in the DFT code (2 atoms): 3 s on 8 vCPUs (AMD EPYC).", "LDA single points on r²SCAN's structures, in the DFT code (56 atoms): 427 s on 16 vCPUs (Intel Xeon).", "TASK single points on r²SCAN's structures, in the DFT code (56 atoms): 881 s on 32 vCPUs (Intel Xeon)."]}